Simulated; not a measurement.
{"formula": "Y2ZrFe9", "space_group": "R-3m", "property": "Bader charges", "method": {"name": "r²SCAN, with Bader's analysis of the density", "program": "our DFT code", "known_error": "In our tests on over 100 crystals, our DFT code's and VASP's mean charges of an element differed by 0.01 e in the median, and by about 0.3 e at most, in perchlorates, where our DFT code's match a calculation with all the electrons."}, "notes": ["Sites are numbered by element in the order of the structure's list, and are given only where an element's atoms differ by 0.05 e or more.", "A Bader charge is not an oxidation state: in a salt it's usually smaller, and in an alloy it also counts how the atoms share the space.", "Our own script averages the atoms' charges, and gives any maximum of the density on a bond between two like atoms of a non-metal or metalloid to those atoms.", "Electrons between the atoms, as in an electride, count as an atom's unless the density has a maximum there.", "The remaining notes are on the crystal's structure and ground state.", "r²SCAN puts the magnetic metals Cr, Fe and Co too low in energy beside many of their compounds, so one that has been made can seem unstable, most of all where that element is among its competing phases.", "r²SCAN can give a metal moments that are too large, or that the real one lacks, and can choose the wrong order."], "structure": {"cell": {"a": 5.093, "c": 24.447}, "sites": [["Y", "6c", 0, 0, 0.1415], ["Zr", "3a", 0, 0, 0], ["Fe", "3b", 0, 0, 0.5], ["Fe", "6c", 0, 0, 0.3326], ["Fe", "18h", 0.1659, 0.8341, 0.4133]], "relaxed_in": "r²SCAN", "starting_structure": "a calculated one from the Alexandria database"}, "values": {"mean_charges_e": {"Y": 1.42, "Zr": 1.53, "Fe": -0.49}, "charges_of_unlike_sites_e": {"Fe1": -0.68, "Fe2": -0.39, "Fe3": -0.49}, "mean_basin_volumes_Å3": {"Y": 14.8, "Zr": 15.6, "Fe": 15.3}}, "ground_state": {"method": "r²SCAN", "program": "our DFT code", "energy_above_hull_meV_per_atom": 77, "magnetic_order": "ferrimagnetic"}, "run_times": {"this_property": ["Our DFT code, r²SCAN single point with Bader charges (12 atoms, 500 k-points, spin-polarised): 33 s on 16 vCPUs (AMD EPYC)."]}}